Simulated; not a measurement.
{"series": "The ions of MoCpH(CO)ₙ, in the gas", "what_changes": "the number of CO ligands, n", "about": "These values are gathered from the members' own records, and the series may have further members that aren't given here. A pair of members is compared in the methods that have both. The methods disagree on it if two put it in opposite orders, each by more than any stated margin, and it's otherwise too close to tell if one is within that margin. Signs are counted likewise. A percentage is null where the mean size is within the margin. Agreement between methods doesn't show that they're right.", "quantities": [{"quantity": "the vertical ionisation energy, in eV", "methods_and_checks": ["Single points in PySCF, in a triple-zeta basis with diffuse functions (quadruple zeta for CCSD(T)), on ωB97X-D3(BJ) structures, with a shared spin–orbit shift and, unless the value is vertical, zero-point energy. A member may never have been made. The check that follows covers only the members that are marked as within it. On 24 measured vertical ionisation energies of transition metals' compounds (d⁰ and d¹⁰ halides and oxides, metallocenes and two carbonyls), ωB97M-V is off by a mean of 0.22 eV (2.3%), which passes the limit of 5% that was set beforehand, as do its trends."], "members": [{"member": "MoCpH", "note": "The quintet of MoCpH lies too close to its triplet to be sure of its spin.", "ωB97M-V": 6.61, "PBE0-D3(BJ)": 6.5, "r²SCAN-D4": 6.51, "B2GP-PLYP-D3(BJ)": 6.61, "CCSD(T)": 6.64}, {"member": "MoCpH(CO)", "ωB97M-V": 6.87, "PBE0-D3(BJ)": 6.85, "r²SCAN-D4": 6.84, "B2GP-PLYP-D3(BJ)": 6.99, "CCSD(T)": 6.97}, {"member": "MoCpH(CO)2", "note": "The triplet of MoCpH(CO)2 lies too close to its singlet to be sure of its spin.", "ωB97M-V": 7.39, "PBE0-D3(BJ)": 7.47, "r²SCAN-D4": 7.51, "B2GP-PLYP-D3(BJ)": 7.56}, {"member": "MoCpH(CO)3", "ωB97M-V": 7.88, "PBE0-D3(BJ)": 8.0, "r²SCAN-D4": 8.06, "B2GP-PLYP-D3(BJ)": 8.09}], "agreement": {"margin": 0.05, "all methods": {"on_each_member's_sign": {"agree": 4, "disagree": 0}, "on_each_pair's_order": {"agree": 6, "disagree": 0}}, "PBE0-D3(BJ) against ωB97M-V": {"on_each_member's_sign": {"agree": 4, "disagree": 0}, "on_each_pair's_order": {"agree": 6, "disagree": 0}, "mean_difference": 0.0175, "mean_absolute_difference_as_percent_of_the_mean_size": 1.1, "mean_absolute_difference_in_changes_between_members_as_percent_of_their_mean_size": 18.2}, "r²SCAN-D4 against ωB97M-V": {"on_each_member's_sign": {"agree": 4, "disagree": 0}, "on_each_pair's_order": {"agree": 6, "disagree": 0}, "mean_difference": 0.0425, "mean_absolute_difference_as_percent_of_the_mean_size": 1.5, "mean_absolute_difference_in_changes_between_members_as_percent_of_their_mean_size": 22.9}, "B2GP-PLYP-D3(BJ) against ωB97M-V": {"on_each_member's_sign": {"agree": 4, "disagree": 0}, "on_each_pair's_order": {"agree": 6, "disagree": 0}, "mean_difference": 0.125, "mean_absolute_difference_as_percent_of_the_mean_size": 1.7, "mean_absolute_difference_in_changes_between_members_as_percent_of_their_mean_size": 15.7}, "CCSD(T) against ωB97M-V": {"on_each_member's_sign": {"agree": 2, "disagree": 0}, "on_each_pair's_order": {"agree": 1, "disagree": 0}, "mean_difference": 0.065, "mean_absolute_difference_as_percent_of_the_mean_size": 1.0, "mean_absolute_difference_in_changes_between_members_as_percent_of_their_mean_size": 26.9}}}, {"quantity": "the adiabatic ionisation energy, in eV", "methods_and_checks": ["Single points in PySCF, in a triple-zeta basis with diffuse functions (quadruple zeta for CCSD(T)), on ωB97X-D3(BJ) structures, with a shared spin–orbit shift and, unless the value is vertical, zero-point energy. A member may never have been made. Each ion has the lowest form that any start reached. Other isomers weren't searched for, and may lie lower. The check that follows covers only the members that are marked as within it. On 23 measured adiabatic ionisation energies of transition metals' compounds (small oxides, carbonyls, Cp compounds and three monofluorides), ωB97M-V is off by a mean of 0.22 eV (2.9%), which passes the limit of 5% that was set beforehand, as do its trends."], "members": [{"member": "MoCpH", "note": "The quintet of MoCpH lies too close to its triplet to be sure of its spin.", "ωB97M-V": 6.33, "PBE0-D3(BJ)": 6.26, "r²SCAN-D4": 6.26, "B2GP-PLYP-D3(BJ)": 6.35, "CCSD(T)": 6.41}, {"member": "MoCpH(CO)", "ωB97M-V": 6.66, "PBE0-D3(BJ)": 6.68, "r²SCAN-D4": 6.72, "B2GP-PLYP-D3(BJ)": 6.8, "CCSD(T)": 6.77}, {"member": "MoCpH(CO)2", "note": "The triplet of MoCpH(CO)2 lies too close to its singlet to be sure of its spin.", "ωB97M-V": 7.05, "PBE0-D3(BJ)": 7.19, "r²SCAN-D4": 7.28, "B2GP-PLYP-D3(BJ)": 7.27}, {"member": "MoCpH(CO)3", "ωB97M-V": 7.43, "PBE0-D3(BJ)": 7.68, "r²SCAN-D4": 7.78, "B2GP-PLYP-D3(BJ)": 7.75}], "agreement": {"margin": 0.05, "all methods": {"on_each_member's_sign": {"agree": 4, "disagree": 0}, "on_each_pair's_order": {"agree": 6, "disagree": 0}}, "PBE0-D3(BJ) against ωB97M-V": {"on_each_member's_sign": {"agree": 4, "disagree": 0}, "on_each_pair's_order": {"agree": 6, "disagree": 0}, "mean_difference": 0.085, "mean_absolute_difference_as_percent_of_the_mean_size": 1.7, "mean_absolute_difference_in_changes_between_members_as_percent_of_their_mean_size": 29.3}, "r²SCAN-D4 against ωB97M-V": {"on_each_member's_sign": {"agree": 4, "disagree": 0}, "on_each_pair's_order": {"agree": 6, "disagree": 0}, "mean_difference": 0.143, "mean_absolute_difference_as_percent_of_the_mean_size": 2.6, "mean_absolute_difference_in_changes_between_members_as_percent_of_their_mean_size": 38.8}, "B2GP-PLYP-D3(BJ) against ωB97M-V": {"on_each_member's_sign": {"agree": 4, "disagree": 0}, "on_each_pair's_order": {"agree": 6, "disagree": 0}, "mean_difference": 0.175, "mean_absolute_difference_as_percent_of_the_mean_size": 2.5, "mean_absolute_difference_in_changes_between_members_as_percent_of_their_mean_size": 26.6}, "CCSD(T) against ωB97M-V": {"on_each_member's_sign": {"agree": 2, "disagree": 0}, "on_each_pair's_order": {"agree": 1, "disagree": 0}, "mean_difference": 0.095, "mean_absolute_difference_as_percent_of_the_mean_size": 1.5, "mean_absolute_difference_in_changes_between_members_as_percent_of_their_mean_size": 9.1}}}, {"quantity": "the adiabatic electron affinity, in eV", "methods_and_checks": ["Single points in PySCF, in a triple-zeta basis with diffuse functions (quadruple zeta for CCSD(T)), on ωB97X-D3(BJ) structures, with a shared spin–orbit shift and, unless the value is vertical, zero-point energy. A member may never have been made. Each ion has the lowest form that any start reached. Other isomers weren't searched for, and may lie lower. The check that follows covers only the members that are marked as within it. On 36 measured adiabatic electron affinities of transition metals' compounds (mostly oxides and carbonyls, with only two halides), ωB97M-V is off by a mean of 0.20 eV (9.8%), which passes the limit of 12% that was set beforehand, as do its trends."], "members": [{"member": "MoCpH", "note": "The quintet of MoCpH lies too close to its triplet to be sure of its spin.", "ωB97M-V": 0.84, "PBE0-D3(BJ)": 0.87, "r²SCAN-D4": 1.01, "B2GP-PLYP-D3(BJ)": 0.73, "CCSD(T)": 0.89}, {"member": "MoCpH(CO)", "note": "The quartet of MoCpH(CO)⁻ lies too close to its doublet to be sure of its spin. ", "ωB97M-V": 1.27, "PBE0-D3(BJ)": 1.35, "r²SCAN-D4": 1.42, "B2GP-PLYP-D3(BJ)": 1.38, "CCSD(T)": 1.39}, {"member": "MoCpH(CO)2", "note": "The triplet of MoCpH(CO)2 lies too close to its singlet to be sure of its spin.", "ωB97M-V": 1.77, "PBE0-D3(BJ)": 1.82, "r²SCAN-D4": 1.94, "B2GP-PLYP-D3(BJ)": 1.93}, {"member": "MoCpH(CO)3", "ωB97M-V": 0.3, "PBE0-D3(BJ)": 0.48, "r²SCAN-D4": 0.67}]}, {"quantity": "the peak of the total cross section for ionisation by electrons, in Å²", "methods_and_checks": ["The binary-encounter-Bethe (BEB) model, on PySCF's Hartree–Fock orbitals with its threshold moved to DFT's ionisation energy, or on G₀W₀'s levels from ωB97X-D3(BJ). Both have core potentials beyond Ne. On 1 measured peak cross section of a transition metal's compound, BEB on Hartree–Fock's levels is off by 0.30 Å² (2.0%), but that is too few to judge."], "members": [{"member": "MoCpH", "note": "The quintet of MoCpH lies too close to its triplet to be sure of its spin.", "BEB on Hartree–Fock's levels": 16.8, "BEB on G₀W₀'s levels": 19.6}, {"member": "MoCpH(CO)", "BEB on Hartree–Fock's levels": 19.9, "BEB on G₀W₀'s levels": 22.9}, {"member": "MoCpH(CO)2", "note": "The triplet of MoCpH(CO)2 lies too close to its singlet to be sure of its spin.", "BEB on Hartree–Fock's levels": 21.6, "BEB on G₀W₀'s levels": 24.9}, {"member": "MoCpH(CO)3", "BEB on Hartree–Fock's levels": 23.0, "BEB on G₀W₀'s levels": 26.9}], "agreement": {"BEB on G₀W₀'s levels against BEB on Hartree–Fock's levels": {"on_each_member's_sign": {"agree": 4, "disagree": 0}, "on_each_pair's_order": {"agree": 6, "disagree": 0}, "mean_difference": 3.25, "mean_absolute_difference_as_percent_of_the_mean_size": 16.0, "mean_absolute_difference_in_changes_between_members_as_percent_of_their_mean_size": 17.7}}}, {"quantity": "the mean static electronic polarisability, in Å³", "methods_and_checks": ["ωB97M-V without its VV10 term, in PySCF, with all electrons in x2c-TZVPPall and diffuse functions. The polarisability is the electronic part alone, from the dipole in small static fields. The check that follows covers only the members that are marked as within it. On 16 measured polarisabilities (of hydrides, halides, three metallocenes and OsO4), ωB97M-V is off by a mean of 0.31 Å³ (3.6%), which passes the limit of 6% that was set beforehand, as do its trends."], "members": [{"member": "MoCpH", "note": "The quintet of MoCpH lies too close to its triplet to be sure of its spin.", "ωB97M-V": 14.2}, {"member": "MoCpH(CO)", "ωB97M-V": 16.2}, {"member": "MoCpH(CO)2", "note": "The triplet of MoCpH(CO)2 lies too close to its singlet to be sure of its spin.", "ωB97M-V": 18.6}, {"member": "MoCpH(CO)3", "ωB97M-V": 20.2}]}]}